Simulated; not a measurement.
{"formula": "NaNdTiO4", "space_group": "P4/nmm", "property": "orbital make-up of the electronic states", "method": {"name": "r²SCAN, with Löwdin's projections of the states", "program": "our DFT code", "known_error": "In our tests on 61 crystals, our DFT code and VASP agreed within 0.05 eV on a centre and 1 point on a share nine times in ten, but another choice of orbitals often changes a share by 10 to 60% of itself, and typically moves a centre by 0.1 eV, or by 0.3 for an early metal's d and 0.7 for a metal's p."}, "notes": ["Our DFT code projects the states on free atoms' orbitals, made orthogonal by Löwdin's method, and our own script averages over energy, so counts and shares are approximate.", "A shell's centre is the mean energy of the middle 80% of its filled states, over all its element's atoms, and its marks are the means around their 10% and 90% points. Its count includes its share of the bonds, so a formally empty shell has one too.", "What a shell has below the lowest energy that is counted, as in the 2s bands of N, O and F, is left out, so its count can be short.", "Energies are from the valence-band top, and states are counted down to −12 eV. A shell may have gaps between its marks, so its centre is a mean and needn't be a level. Weight in a distant band can pull a mark far out, and the centre too.", "The shares of the highest filled and the lowest empty state are means over any states that are degenerate with them. Those within 0.3 eV can differ, since a flatter band nearby can outweigh that state.", "The rest of the states lies in shells that aren't named, such as most elements' outer s, or in no orbital, as between the atoms. Most metals' empty p shells aren't projected on, so their neighbours' counts and shares take in part of that weight.", "The d shell of Nd is wide enough to take in part of the neighbours' states, so its weight in the filled states can be too high.", "The remaining notes are on the crystal's structure and ground state.", "Nd is calculated as trivalent, with its 4f electrons held in the core, so their moment and levels are left out. Its PAW file is pslibrary's, regenerated with an added f projector that was set by agreement with VASP.", "The gap in r²SCAN is usually too narrow, but the 4f levels that are left out, above all Pr's and Tb's, can really lie inside a wide gap, and make the real one narrower still."], "values": {"filled_shells": {"Nd 5d": {"electrons_per_atom": 1.2, "centre_eV": -2.11, "lower_mark_eV": -3.8, "upper_mark_eV": -0.7}, "Ti 3d": {"electrons_per_atom": 2.0, "centre_eV": -3.08, "lower_mark_eV": -4.1, "upper_mark_eV": -1.5}, "O 2p": {"electrons_per_atom": 4.9, "centre_eV": -1.92, "lower_mark_eV": -3.8, "upper_mark_eV": -0.4}}, "shares_within_0.3_eV_of_the_valence_band_top_percent": {"O 2p": 94, "Nd 5d": 2, "Ti 3d": 1, "the rest": 3}, "shares_within_0.3_eV_of_the_conduction_band_bottom_percent": {"Ti 3d": 95, "O 2p": 3, "Nd 5d": 2}, "shares_of_the_highest_filled_state_percent": {"O 2p": 92, "Nd 5d": 2, "Ti 3d": 1, "the rest": 5}, "shares_of_the_lowest_empty_state_percent": {"Ti 3d": 98, "Nd 5d": 2}}, "structure": {"origin_choice": 2, "cell": {"a": 3.722, "c": 13.024}, "sites": [["Na", "2c", 0.25, 0.25, 0.0825], ["Nd", "2c", 0.25, 0.25, 0.3912], ["Ti", "2c", 0.25, 0.25, 0.773], ["O", "2c", 0.25, 0.25, 0.5704], ["O", "2c", 0.25, 0.25, 0.9071], ["O", "4f", 0.75, 0.25, 0.2645]], "relaxed_in": "r²SCAN", "starting_structure": "a calculated one from the Materials Project"}, "ground_state": {"method": "r²SCAN", "program": "our DFT code", "energy_above_hull_meV_per_atom": 0, "magnetic_order_without_4f_moments": "none"}, "run_times": {"this_property": ["Our DFT code, r²SCAN single point with density of states (14 atoms, 147 k-points, 1,125-point k-mesh for the density of states): 10 s on 16 vCPUs (AMD EPYC)."]}}